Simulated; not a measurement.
{"formula": "PbB2O3F2", "space_group": "P31m", "property": "Pockels effect", "method": {"name": "r²SCAN perturbation theory for χ⁽²⁾, the Raman tensors, the Born charges and the vibrations at Γ, in a clamped cell at 0 K and at low optical frequency", "program": "The DFT code, with our own scripts for combining those by Veithen, Gonze and Ghosez's formula", "known_error": "In our tests on ten bulk crystals with gaps over 1.5 eV in r²SCAN, a main entry was typically 16% from the measured one and 0.6 to 1.3 times it, but three or four times off against films of AlN and GaN, and other entries were rougher."}, "notes": ["r is in Voigt's notation, with x along a and z along c. Symmetry gives the entries that aren't listed, and all change sign in the inverted crystal.", "Each largest value is over all polarisations of the light and directions of the field. The field's sense, which isn't given, is the one that makes r positive, and its parts' signs follow that.", "A field E changes the refractive index n by −n³rE/2.", "Where a cation has a lone pair, as Pb, Bi and Sn can, r²SCAN can greatly overstate the polar distortion, as it did in PbTiO₃ and Sn₂P₂S₆.", "The values leave out spin–orbit coupling.", "The remaining notes are on the crystal's structure and ground state.", "The gap in r²SCAN is typically 20 to 30% too narrow, by our tests.", "With spin–orbit coupling a gap in r²SCAN is usually too narrow, so it needn't be nearer the real one than the gap without."], "structure": {"cell": {"a": 4.527, "c": 4.716}, "sites": [["Pb", "1a", 0, 0, 0], ["B", "2b", "1/3", "2/3", 0.4364], ["O", "3c", 0.3998, 0, 0.3381], ["F", "2b", "1/3", "2/3", 0.7451]], "relaxed_in": "r²SCAN", "starting_structure": "a calculated one from the Open Quantum Materials Database"}, "values": {"largest_r_pm_per_V": 5.21, "largest_n3r_pm_per_V": 30.6, "largest_n3r_over_the_permittivity_along_the_field_pm_per_V": 2.78, "of_the_largest_r": {"light_polarised": "along c", "field": "along c", "electrons_part_pm_per_V": -0.75, "ions_part_pm_per_V": 5.96, "clamped_permittivity_along_the_field": 11.0, "vibrations_that_give_most": [{"frequency_cm-1": 139, "part_pm_per_V": 5.85, "kinetic_energy": "33% on Pb, 33% on O and 26% on F"}]}, "r_pm_per_V": {"r33": 5.21, "r13": 1.5, "r11": -1.06, "r51": 0.9}, "electrons_parts_pm_per_V": {"r33": -0.75, "r13": -0.19, "r11": -0.79, "r51": -0.19}, "ions_parts_pm_per_V": {"r33": 5.96, "r13": 1.7, "r11": -0.27, "r51": 1.1}, "refractive_indices_for_light_polarised": {"across c": 1.798, "along c": 1.805}}, "ground_state": {"method": "r²SCAN", "program": "dft", "energy_above_hull_meV_per_atom": 0, "magnetic_order": "none"}, "notes_on_the_results": {"notes": ["The electrons' response keeps r²SCAN's own gap, which is about 6.0 eV on its k-mesh, though a mesh can miss the band edges. The cell is clamped, as above its acoustic resonances, so the part that a piezoelectric strain adds is left out.", "The product n³r is largest for about the same light and field as r.", "The ratio of n³r to the clamped permittivity along the field is largest for about the same light and field as r."]}, "run_times": {"this_property": ["r²SCAN DFPT Raman tensors and χ⁽²⁾ with their ground state (8 atoms, 4×4×4 k-mesh, further k-points of its own for the field's response): 16 s on 16 vCPUs (Intel Xeon).", "r²SCAN DFPT Γ-point phonons, permittivity and Born charges with their ground state (8 atoms, 5×5×5 k-mesh, further k-points of its own for the field's response): 14 s on 16 vCPUs (AMD EPYC).", "Together these used 8.0 vCPU-minutes."]}}